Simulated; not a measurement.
{"step": "star-C4* → CCC* + C*", "abbreviations": {"star-C4": "three bare carbon atoms around a fourth, C4"}, "face": "Ir(111)", "about": "Part of a survey of atoms and small clusters of C, B, Si and P, some with N or O, which a precursor or co-reactant might leave in the thermal atomic layer deposition of Ir on itself. The slab was cut from the crystal at rev-vdW-DF2's lattice (a = 3.859 Å), and is 11.1 Å thick, with its lowest 67% of atoms held. In rev-vdW-DF2's tests of this slab with Cl, CO and an adatom, a finer k-mesh than the energies' moved an energy of adsorption by up to 0.02 eV (1.0%), a wider cell (where the site was the same) by 0.05 eV (2.3%), and more held layers by 0.06 eV (2.9%), where the percentages are of those energies' mean size.", "method": "Plane-wave PAW DFT in our DFT code. rev-vdW-DF2 made the structures and vibrations, from starts that learned potentials proposed, and r²SCAN+rVV10, optB88-vdW and RPBE are single points on those structures. optB88-vdW is close kin to rev-vdW-DF2, so their agreement shows little, and RPBE has no dispersion, so it binds large fragments too weakly. A star marks what is adsorbed. Each fragment is alone in its cell on a clean face, where a film that grows is crowded and rough. Energies are electronic, with no zero-point energy unless they say so. The slab is Ir96, with its lowest 64 atoms held, in a cell of 1.03 nm² by 25 Å, with a dipole correction. Its k-mesh is 2×2 shifted for structures and 3×3 shifted for energies, which are extrapolated from a Gaussian smearing of 0.2 eV. Each energy had a search for lower electronic states. rev-vdW-DF2's also tested for a magnet, and the other methods have spin only where it found one. Wavenumbers are with the slab held still, so by the reduced mass the stretch of a bond to one of its atoms is too low, by up to about half where that atom is much the lighter. Reactants and products are each at their lowest found, and apart, from runs that aren't among those timed here. Atoms count as bonded within 1.22 times the sum of their covalent radii plus 0.1 Å, and hollows of different stacking aren't told apart.", "search": "The learned potential PET-MAD began 18 scans and 40 guesses with the bonds half made, and refined the lowest, which it also tried at 24 other places. Another learned potential climbed from 32 copies of the lowest tops. DFT tried 2 of the lowest paths, and a lower one may exist. Moves between sites and conformers are taken to be faster than the step. One calculator jumped between all these structures, which is the likely cause of any warning on its trajectory's energy.", "known_errors": ["Against 15 barriers of small molecules on Ru, Rh, Ir and NiAl, derived from measurements (three are those of functionals that match molecular beams, one of them RPBE), the mean absolute error was 0.41 eV (46% of the mean size) in rev-vdW-DF2, 0.50 (55%) in r²SCAN+rVV10, 0.35 (39%) in optB88-vdW and 0.16 (18%) in RPBE. On average rev-vdW-DF2 put the 7 from the gas 0.56 eV (77%) too low, the 5 splittings on the surface 0.29 eV (31%) too low and the 3 recombinations 0.28 eV (22%) too high. In rev-vdW-DF2, 29 differences between them of over 0.2 eV (0.87 on average) were 58% off, and 86% had the right sign. So rev-vdW-DF2 missed our pass mark (0.2 eV and 25%, with differences under 50% off and 85% right in sign). RPBE met it. Trends between faces are barely tested. No measured case had a halogen, a precursor or a large ligand, or was on Mo or a silicide.", "No measured case had B, Si, P, a bare cluster or a C–C scission, and the error in an energy of formation grows with each atom.", "A random 162 steps were searched again on PET-MAD alone, about three times as hard and from another seed. In rev-vdW-DF2 its top was over 0.1 eV lower (about 14% of a typical barrier) in 24, and that much higher in 11. Only 10 of the lower ones were converged saddles that lead to the products, and those were at most 0.5 eV lower.", "As a test of the program alone, VASP made r²SCAN+rVV10 single points on the same structures for 1099 steps of smaller fragments without spin. Its barriers differed from our DFT code's by a mean 0.004 eV (0.6% of their mean size), and by at most 0.03."], "outcome": "The top is a saddle that was converged on DFT's forces, with a negative curvature along its mode. DFT relaxations from its two sides gave the structures before and after it. Those could stop at 0.05 eV/Å, so either may be a shelf and no true minimum.", "top_above_the_reactants_eV": {"rev-vdW-DF2": 0.74, "r²SCAN+rVV10": 0.74, "optB88-vdW": 0.72, "RPBE": 0.79, "range": "0.07 eV, 9% of their mean size (0.02 eV without RPBE)"}, "reaction_energy_eV": {"rev-vdW-DF2": -0.29, "r²SCAN+rVV10": -0.45, "optB88-vdW": -0.31, "RPBE": -0.23, "range": "0.22 eV, 69% of their mean size (0.16 eV without RPBE)", "signs": "agree"}, "rates": {"about": "By transition-state theory, at kT/h over the highest in free energy of the top and the two sides, with no tunnelling, diffusion or count of equivalent paths. Where two fragments meet, a constant is per site, and is to be multiplied by both coverages. The adsorbate's atoms vibrate harmonically on a rigid slab, with imaginary modes and those under 50 cm⁻¹ raised to that, which understates the entropy of what is loosely bound.", "°C": [200, 300, 400], "forward": {"rev-vdW-DF2_zero_point_change_to_the_top_eV": -0.07, "rev-vdW-DF2_prefactor_over_the_top_at_300_°C_per_s": "1.5e+13", "log10_rate_constant_per_s": {"rev-vdW-DF2": [5.9, 7.2, 8.2], "r²SCAN+rVV10": [6.0, 7.3, 8.2], "optB88-vdW": [6.1, 7.4, 8.3], "RPBE": [5.4, 6.8, 7.8], "range": [0.7, 0.6, 0.5], "range_without_RPBE": [0.2, 0.2, 0.1]}}, "backward": {"rev-vdW-DF2_zero_point_change_to_the_top_eV": -0.02, "rev-vdW-DF2_prefactor_over_the_top_at_300_°C_per_s": "4.4e+12", "log10_rate_constant_per_s": {"rev-vdW-DF2": [1.9, 3.8, 5.1], "r²SCAN+rVV10": [0.2, 2.4, 3.9], "optB88-vdW": [1.9, 3.8, 5.1], "RPBE": [2.0, 3.9, 5.2], "range": [1.8, 1.5, 1.3], "range_without_RPBE": [1.7, 1.4, 1.2]}}}, "in_rev-vdW-DF2": {"apart": {"star-C4*": "C to 3 Ir (×3); C to 1 Ir", "C*": "C to 3 Ir", "CCC*": "C to 3 Ir (×2); C to 1 Ir"}, "along_the_path": {"before": {"eV_against_the_top_on_the_structures_mesh": -0.73, "parting_C2–C3_Å": 1.53, "bonded": "C to 3 Ir (×3); C to 1 Ir"}, "top": {"eV_against_the_top_on_the_structures_mesh": 0.0, "parting_C2–C3_Å": 2.31, "bonded": "C to 3 Ir (×3); C to 1 Ir"}, "after": {"eV_against_the_top_on_the_structures_mesh": -0.23, "parting_C2–C3_Å": 2.99, "bonded": "C to 3 Ir (×3); C to 1 Ir"}}, "at_the_top": {"bonds_to_the_slab_Å": {"C1–Ir(s)": [2.03, 2.08, 2.14], "C2–Ir(s)": [2.12], "C3–Ir(s)": [1.94, 1.94, 2.12], "C4–Ir(s)": [2.03, 2.09, 2.14]}, "own_bonds_Å": {"C1–C2": 1.44, "C2–C4": 1.44}, "bader_charge_e": -1.14, "bader_charges_e": {"C1": -0.32, "C2": -0.09, "C3": -0.4, "C4": -0.33}, "work_function_eV": {"clean": 5.75, "with_it": 5.84}, "d_band_centre_of_the_bonded_atoms_when_clean_eV": -2.13, "largest_move_of_a_slab_atom_Å": 0.17, "wavenumbers_cm-1": "215i 315 344 450 480 494 522 525 574 578 923 1061", "structure_Å": "C1 0.00 0.00 1.35; C2 -1.25 -0.40 1.93; C3 -1.24 -2.59 1.18; C4 -2.50 0.00 1.35; Ir(s) -1.25 -0.92 -0.12; Ir(s) 1.50 -0.82 0.17; Ir(s) 0.11 1.58 0.08; Ir(s) 0.19 -3.28 0.08; Ir(s) -2.69 -3.28 0.09; Ir(s) -2.62 1.58 0.08; Ir(s) -4.01 -0.82 0.16"}}, "run_times": ["a search for a fragment's poses with the learned potential PET-MAD (100 atoms): 551 s on 16 vCPUs (Intel Xeon).", "a search for a step's saddles with the learned potential PET-MAD (100 atoms): 740 s on 16 vCPUs (AMD EPYC).", "rev-vdW-DF2 search for a saddle and its ends in our DFT code, with the learned potential PET-MAD choosing the steps (100 atoms): 1,625 s on 16 vCPUs (AMD EPYC).", "rev-vdW-DF2 relaxation of a slab in our DFT code (96 atoms): 58 s on 16 vCPUs (AMD EPYC).", "rev-vdW-DF2 single point on a slab in our DFT code, with a search for lower electronic states, 3 runs (96 to 100 atoms): 31 to 1,436 s each on 16 vCPUs (AMD EPYC, Intel Xeon).", "r²SCAN+rVV10 single point on a slab in our DFT code, with a search for lower electronic states, 2 runs (96 to 100 atoms): 200 to 333 s each on 16 vCPUs (AMD EPYC).", "optB88-vdW single point on a slab in our DFT code, with a search for lower electronic states, 2 runs (96 to 100 atoms): 49 to 76 s each on 16 vCPUs (AMD EPYC).", "RPBE single point on a slab in our DFT code, with a search for lower electronic states, 2 runs (96 to 100 atoms): 59 to 60 s each on 16 vCPUs (AMD EPYC).", "searches for saddles and their ends with a learned potential, and not DFT (100 atoms): 10 s on one shared H100.", "rev-vdW-DF2 force constants of an adsorbate by finite differences in our DFT code (100 atoms): 588 s on 16 vCPUs (AMD EPYC)."]}